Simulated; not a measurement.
{"formula": "LaYPdCu", "space_group": "F-43m", "property": "plasma frequency and Fermi velocity", "method": {"name": "r²SCAN", "program": "The DFT code and BoltzTraP2 26.3.1", "known_error": "In our tests on 28 metals, its plasma frequencies missed the measured ones by 13% in the median and were mostly too high, most of all in the magnets Fe and FeSn, at 1.7 and 2.6 times the measured."}, "notes": ["BoltzTraP2 interpolated the bands from 195 irreducible k-points. The sums over the Fermi surface are at 300 K, without spin–orbit coupling. The plasma frequency is Drude's, unscreened. All electrons are taken to have one mean free path λ, which isn't calculated. Correlations that make electrons heavier are left out."], "structure": {"cell": {"a": 7.159}, "sites": [["La", "4a", 0, 0, 0], ["Y", "4b", 0.5, 0.5, 0.5], ["Pd", "4c", 0.25, 0.25, 0.25], ["Cu", "4d", 0.75, 0.75, 0.75]], "relaxed_in": "r²SCAN", "starting_structure": "a calculated one from the Alexandria database"}, "values": {"plasma_frequency_eV": 4.7, "rms_fermi_velocity_1e5_m_per_s": 5.03, "resistivity_times_mean_free_path_1e-16_ohm_m2": 11.9}, "ground_state": {"method": "r²SCAN", "program": "dft", "energy_above_hull_meV_per_atom": 82, "magnetic_order": "none"}, "notes_on_the_results": {"notes": ["On their own k-mesh, these sums have 0.77 states per eV and atom at the Fermi level."]}, "run_times": {"this_property": ["r²SCAN single point with band energies, 5 runs (4 atoms, 8×8×8 k-mesh): from 10 s (bands at 84 k-points) to 59 s (bands at 320 k-points) on 4 vCPUs (Intel Xeon), summing to 2.5 min.", "BoltzTraP2, band interpolation and Boltzmann transport, 3 runs (4 atoms, 4 bands): from 6 s (35 irreducible k-points) to 7 s (195 irreducible k-points) on 4 vCPUs (Intel Xeon), summing to 20 s.", "Together these used 11 vCPU-minutes."]}}